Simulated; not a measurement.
{"formula": "Ba2Sr(AsO4)2", "space_group": "R-3m", "property": "dielectric response", "method": {"name": "r²SCAN perturbation theory, at 0 K", "program": "dft", "known_error": "In our tests against measurements, in r²SCAN, electronic permittivities of main-group and closed-shell compounds were typically 4% too high (65 crystals)."}, "notes": ["The indices and the reflectance, at normal incidence, hold well below the gap and above the vibrations, and the polarisability is by Clausius and Mossotti's relation. A single permittivity is a mean over directions, and the single index and the reflectance follow from the mean electronic permittivity. The principal indices are listed lowest first, and the birefringence is their spread.", "Tensors have x along a and y in the plane of a and b, and a Born tensor is that of the atom at its site's listed position, with a row for each direction of the field. An element's sites are numbered in the structure's order.", "The listed frequencies are harmonic, at Γ and transverse, with each degenerate set given once, and a negative one is imaginary. Stability away from Γ wasn't calculated.", "The remaining notes are on the crystal's structure and ground state.", "The gap in r²SCAN is typically 20 to 30% too narrow, by our tests."], "caution": "Some of these results are doubtful; see the notes after them.", "structure": {"cell": {"a": 5.726, "c": 21.01}, "sites": [["Ba", "6c", 0, 0, 0.2045], ["Sr", "3a", 0, 0, 0], ["As", "6c", 0, 0, 0.4037], ["O", "6c", 0, 0, 0.324], ["O", "18h", 0.1615, 0.8385, 0.5695]], "relaxed_in": "r²SCAN", "starting_structure": "a calculated one, made by putting other elements into a structure from the Materials Project or the Crystallography Open Database and relaxing it with the learned potential PET-OMat"}, "values": {"static_permittivity": null, "electronic_permittivity": 3.25, "ionic_permittivity": null, "refractive_index": 1.8, "principal_refractive_indices": [1.794, 1.794, 1.82], "birefringence": 0.026, "reflectance_below_the_gap": 0.082, "electronic_polarisability_Å3_per_formula_unit": 20.3, "static_permittivity_tensor": null, "electronic_permittivity_tensor": [[3.22, 0, 0], [0, 3.22, 0], [0, 0, 3.31]], "born_charges_e": [{"site": "Ba", "mean": 2.87, "tensor": [[2.69, 0, 0], [0, 2.69, 0], [0, 0, 3.25]]}, {"site": "Sr", "mean": 2.55, "tensor": [[2.58, 0, 0], [0, 2.58, 0], [0, 0, 2.49]]}, {"site": "As", "mean": 3.31, "tensor": [[3.28, 0, 0], [0, 3.28, 0], [0, 0, 3.38]]}, {"site": "O1", "mean": -1.83, "tensor": [[-1.33, 0, 0], [0, -1.33, 0], [0, 0, -2.85]]}, {"site": "O2", "mean": -1.88, "tensor": [[-2.13, 0.27, 0.29], [0.27, -1.82, -0.17], [0.33, -0.19, -1.68]]}], "infrared_active_frequencies_cm-1": [-38, 103, 148, 169, 170, 341, 371, 379, 786, 803, 874], "permittivity_that_each_adds": null, "other_optical_frequencies_cm-1": [107, 107, 125, 135, 145, 150, 175, 314, 393, 461, 784, 816, 856], "highest_polar_longitudinal_frequency_cm-1": 932}, "ground_state": {"method": "r²SCAN", "program": "dft", "energy_above_hull_meV_per_atom": 9, "magnetic_order": "none"}, "notes_on_the_results": {"notes": ["The static permittivity is too unsure to count as a result. A vibration at Γ is imaginary, at 38i cm⁻¹, so in r²SCAN the crystal would distort, unless zero-point motion or heat holds it. The ions' response holds only at a minimum. Moving the atoms along the vibration at 38i cm⁻¹ would lower the space group to Cm or C2, or further, depending on how its components are combined. From the electrons and the real vibrations alone, the static permittivity would be 10.9 in the plane of a and b and 9.52 along c, with a mean of 10.4. That leaves out a polar vibration that came out imaginary or at zero, so a real crystal's value may be far higher for a field along that vibration's dipole.", "The lowest optical vibration's kinetic energy is 50% Sr and 46% O, and the highest one's 89% O and 11% As.", "By site, the lowest vibration's kinetic energy is 50% Sr and 38% O1.", "The structure's symmetry forbids piezoelectricity."]}, "run_times": {"this_property": ["r²SCAN DFPT Γ-point phonons, permittivity and Born charges with their ground state (13 atoms, 4×4×4 k-mesh, further k-points of its own for the field's response): 20 s on 16 vCPUs (Intel Xeon)."]}}